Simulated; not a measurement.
{"formula": "AgMgF3", "space_group": "R-3c", "property": "infrared spectrum", "method": {"name": "r²SCAN, from the harmonic vibrations at Γ and the Born charges", "program": "dft", "known_error": "In our tests of r²SCAN on 200 measured infrared and Raman lines of 41 crystals, half of the frequencies were within 1.6% and nine in ten within 7%, soft ones worst, but no intensity was compared with a measurement."}, "notes": ["By symmetry, the optical modes are A1g + 4Eg, seen in Raman spectra alone; 3A2u + 5Eu, seen in infrared spectra alone; and 2A1u + 3A2g, seen in neither.", "Only a few kinds of bond are examined in naming a mode's motion, so it may also stretch others.", "The lines are at their harmonic, transverse frequencies, and a negative one is imaginary. Stability away from Γ wasn't calculated. Intensities are areas, averaged over directions and for a mole of the formula as it's written. A relative one has the largest as 100, and is null where symmetry forbids the line. Brackets give the direction of the field that is absorbed. Only the main shares of the kinetic energy are given.", "The remaining notes are on the crystal's structure and ground state.", "r²SCAN puts Cu's and Ag's filled d levels too high, so such a compound's gap is typically 1 to 2 eV too narrow, and can close."], "caution": "Some of these results are doubtful; see the notes after them.", "structure": {"cell": {"a": 5.527, "c": 13.507}, "sites": [["Ag", "6a", 0, 0, 0.25], ["Mg", "6b", 0, 0, 0], ["F", "18e", 0.4398, 0, 0.25]], "relaxed_in": "r²SCAN", "starting_structure": "a calculated one from the Materials Project"}, "values": {"infrared_active_lines": 8, "strongest_line_cm-1": 282, "its_intensity_km_per_mol": 398, "total_intensity_km_per_mol": 1197, "highest_polar_longitudinal_frequency_cm-1": 567, "lines": [{"frequency_cm-1": -28, "symmetry": "Eg", "relative_intensity": null, "raman_active": true, "kinetic_energy": "F 93%"}, {"frequency_cm-1": 64, "symmetry": "A2g", "relative_intensity": null, "raman_active": false, "kinetic_energy": "Ag 100%"}, {"frequency_cm-1": 82, "symmetry": "A2u (∥ c)", "relative_intensity": 15, "raman_active": false, "kinetic_energy": "F 46%, Ag 43%"}, {"frequency_cm-1": 96, "symmetry": "Eg", "relative_intensity": null, "raman_active": true, "kinetic_energy": "Ag 93%"}, {"frequency_cm-1": 121, "symmetry": "Eu (⊥ c)", "relative_intensity": 18, "raman_active": false, "kinetic_energy": "F 56%, Ag 32%"}, {"frequency_cm-1": 163, "symmetry": "A1g", "relative_intensity": null, "raman_active": true, "kinetic_energy": "F 100%"}, {"frequency_cm-1": 171, "symmetry": "Eu (⊥ c)", "relative_intensity": 2, "raman_active": false, "kinetic_energy": "F 82%"}, {"frequency_cm-1": 242, "symmetry": "A1u", "relative_intensity": null, "raman_active": false, "kinetic_energy": "F 100%"}, {"frequency_cm-1": 254, "symmetry": "A2u (∥ c)", "relative_intensity": 41, "raman_active": false, "kinetic_energy": "F 58%, Mg 42%"}, {"frequency_cm-1": 258, "symmetry": "A2g", "relative_intensity": null, "raman_active": false, "kinetic_energy": "F 100%"}, {"frequency_cm-1": 282, "symmetry": "Eu (⊥ c)", "relative_intensity": 100, "raman_active": false, "kinetic_energy": "F 63%, Mg 36%"}, {"frequency_cm-1": 292, "symmetry": "Eg", "relative_intensity": null, "raman_active": true, "kinetic_energy": "F 99%"}, {"frequency_cm-1": 369, "symmetry": "Eg", "relative_intensity": null, "raman_active": true, "kinetic_energy": "F 100%", "motion": "stretches Mg–F"}, {"frequency_cm-1": 384, "symmetry": "A1u", "relative_intensity": null, "raman_active": false, "kinetic_energy": "Mg 100%", "motion": "stretches Mg–F"}, {"frequency_cm-1": 390, "symmetry": "Eu (⊥ c)", "relative_intensity": 8, "raman_active": false, "kinetic_energy": "Mg 99%", "motion": "stretches Mg–F"}, {"frequency_cm-1": 485, "symmetry": "A2u (∥ c)", "relative_intensity": 42, "raman_active": false, "kinetic_energy": "F 66%, Mg 34%", "motion": "stretches Mg–F"}, {"frequency_cm-1": 496, "symmetry": "Eu (⊥ c)", "relative_intensity": 76, "raman_active": false, "kinetic_energy": "F 68%, Mg 32%", "motion": "stretches Mg–F"}, {"frequency_cm-1": 502, "symmetry": "A2g", "relative_intensity": null, "raman_active": false, "kinetic_energy": "F 100%", "motion": "stretches Mg–F"}]}, "ground_state": {"method": "r²SCAN", "program": "dft", "energy_above_hull_meV_per_atom": 0, "magnetic_order": "none"}, "notes_on_the_results": {"notes": ["The Born charges, as means over directions and each element's atoms, are 1.41 for Ag, 2.07 for Mg and −1.16 for F.", "The lowest vibration at Γ, at 28i cm⁻¹, is too near zero to tell whether the crystal would distort.", "The remaining notes are on the crystal's structure and ground state.", "Learned potentials relaxed some other structures of this formula and put them higher, and DFT didn't calculate them, so one may still be lower."]}, "run_times": {"this_property": ["r²SCAN DFPT Γ-point phonons, permittivity and Born charges with their ground state (10 atoms, 4×4×4 k-mesh, further k-points of its own for the field's response): 16 s on 16 vCPUs (AMD EPYC)."]}}